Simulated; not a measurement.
{"formula": "Sr3Ti2O5F4", "space_group": "I4/mmm", "property": "dielectric response", "method": {"name": "r²SCAN perturbation theory, at 0 K", "program": "dft", "known_error": "In our tests against measurements, in r²SCAN, electronic permittivities under 5, in transition metals' compounds, were typically 10% off (4 crystals)."}, "notes": ["The indices and the reflectance, at normal incidence, hold well below the gap and above the vibrations, and the polarisability is by Clausius and Mossotti's relation. A single permittivity is a mean over directions, and the single index and the reflectance follow from the mean electronic permittivity. The principal indices are listed lowest first, and the birefringence is their spread.", "Tensors have x along a and y in the plane of a and b, and a Born tensor is that of the atom at its site's listed position, with a row for each direction of the field. An element's sites are numbered in the structure's order.", "The listed frequencies are harmonic, at Γ and transverse, with each degenerate set given once, and a negative one is imaginary. Stability away from Γ wasn't calculated.", "The remaining notes are on the crystal's structure and ground state.", "The gap in r²SCAN is typically 20 to 30% too narrow, by our tests."], "values": {"static_permittivity": null, "electronic_permittivity": 4.15, "ionic_permittivity": null, "refractive_index": 2.04, "principal_refractive_indices": [1.824, 2.137, 2.137], "birefringence": 0.314, "reflectance_below_the_gap": 0.117, "electronic_polarisability_Å3_per_formula_unit": 21.5, "static_permittivity_tensor": null, "electronic_permittivity_tensor": [[4.57, 0, 0], [0, 4.57, 0], [0, 0, 3.33]], "born_charges_e": [{"site": "Sr1", "mean": 2.18, "tensor": [[2.47, 0, 0], [0, 2.47, 0], [0, 0, 1.59]]}, {"site": "Sr2", "mean": 2.73, "tensor": [[2.48, 0, 0], [0, 2.48, 0], [0, 0, 3.22]]}, {"site": "Ti", "mean": 6.45, "tensor": [[7.61, 0, 0], [0, 7.61, 0], [0, 0, 4.14]]}, {"site": "O1", "mean": -2.41, "tensor": [[-1.91, 0, 0], [0, -1.91, 0], [0, 0, -3.4]]}, {"site": "O2", "mean": -3.08, "tensor": [[-6.0, 0, 0], [0, -1.92, 0], [0, 0, -1.31]]}, {"site": "F1", "mean": -1.41, "tensor": [[-1.22, 0, 0], [0, -1.22, 0], [0, 0, -1.79]]}, {"site": "F2", "mean": -1.5, "tensor": [[-1.23, 0, 0], [0, -1.23, 0], [0, 0, -2.04]]}], "infrared_active_frequencies_cm-1": [-165, 72, 83, 149, 154, 201, 257, 289, 296, 426, 503, 512, 770], "permittivity_that_each_adds": null, "other_optical_frequencies_cm-1": [-141, 105, 133, 179, 205, 206, 226, 232, 264, 347, 445, 494, 592], "highest_polar_longitudinal_frequency_cm-1": 824}, "structure": {"cell": {"a": 3.889, "c": 23.202}, "sites": [["Sr", "2a", 0, 0, 0], ["Sr", "4e", 0, 0, 0.186], ["Ti", "4e", 0, 0, 0.4174], ["O", "2b", 0, 0, 0.5], ["O", "8g", 0, 0.5, 0.0845], ["F", "4d", 0, 0.5, 0.25], ["F", "4e", 0, 0, 0.3329]], "relaxed_in": "r²SCAN", "starting_structure": "a calculated one from the Open Quantum Materials Database"}, "ground_state": {"method": "r²SCAN", "program": "dft", "energy_above_hull_meV_per_atom": 53, "magnetic_order": "none"}, "notes_on_the_results": {"notes": ["The static permittivity is too unsure to count as a result. A vibration at Γ is imaginary, at 165i cm⁻¹, so in r²SCAN the crystal would distort, unless zero-point motion or heat holds it. The ions' response holds only at a minimum. Moving the atoms along the vibration at 165i cm⁻¹ would lower the space group to Imm2 or Fmm2, or further, depending on how its components are combined. From the electrons and the real vibrations alone, the static permittivity would be 9.88 in the plane of a and b and 22.3 along c, with a mean of 14.0.", "The lowest optical vibration's kinetic energy is 46% Ti and 44% O, and the highest one's 91% O.", "By site, the lowest vibration's kinetic energy is 46% Ti and 39% O2.", "The structure's symmetry forbids piezoelectricity."]}, "run_times": {"this_property": ["r²SCAN DFPT Γ-point phonons, permittivity and Born charges with their ground state (14 atoms, 100 k-points, further k-points of its own for the field's response): 34 s on 16 vCPUs (AMD EPYC)."]}}